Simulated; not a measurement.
{"material": "P6₃/mmc PtSb(10-10) on P4₂/mnm TaO₂(110)", "family": "joints between two conductors", "design": {"substrate": "TaO2", "film": "PtSb", "fit": 1}, "method": "One abrupt interface between two stoichiometric slabs in vacuum, at 0 K, with the film strained to the substrate. Indices are on the axes of each space group's standard setting. Each crystal was relaxed beforehand in r²SCAN+rVV10 in VASP. The learned potential PET-MAD ranked its faces and endings, and with D3 chose the arrangement, and but for magnetic metals and some other magnets set the film's thinning and inner displacements and each slab's far face, which DFT holds as they are. r²SCAN+rVV10 in our DFT code (PAW, 480 eV, dipole correction) relaxed up to 6 Å on each side of the interface, and the same atoms of each slab alone, for up to three pairs of endings. The values are those of the pair with the highest work of separation less the cost of its two cuts, which is the potential's less what the bare slabs gain in DFT.", "check_against_measurements": {"summary": "The works were compared with published values for 30 pairs. The 6 pairs of solid elements, whose values rest on estimated surface energies, were 0.27 J/m² off (root mean square), but the 24 of a metal on a carbide, nitride or boride, mostly measured as liquid drops and then raised by 28% (the median by which the solid metals' calculated surface energies exceed their liquids' measured surface tensions), were 1.3 J/m² too high on average, and their differences hardly beat predicting none (1.15 against 1.26 J/m²). The work functions of 41 faces, nearly all of elements, were 0.31 eV off, and 0.11 eV too low on average. Works between other compounds, and the distance, are unchecked. About a fifth of the library was added after this comparison: most of its magnets, ordered alloys and semimetals, every crystal of over 24 atoms, and those with Pr, Nd or a noble gas.", "properties": {"work of separation": {"bar": "missed, with an error in a change of 1.18 J/m², against a bar of 0.45 and 1.44 for predicting no change", "least_change_taken_as_resolved": "1.45 J/m²"}, "contact potential": {"bar": "missed, with an error in a change of 0.41 eV, against a bar of 0.30 and 0.82 for predicting no change", "least_change_taken_as_resolved": "0.45 eV"}}}, "warnings": ["Nothing tests how far the two crystals would react in time, or whether this interface could be grown. Other faces, endings or oxygen contents can give very different values."], "substrate": {"formula": "TaO2", "space_group": "P4_2/mnm", "lattice_lengths_A": [4.948, 4.948, 2.853], "face": "(110)", "cells_in_the_ending": 1, "outer_planes_before_relaxing": "O, Ta₂O₂ at 1.5 Å", "on_the_relaxed_bare_face": "each element's outermost atom lies at a depth of 0.0 Å for O and 1.2 Å for Ta", "bare_work_function_eV": 3.53}, "film": {"formula": "PtSb", "space_group": "P6_3/mmc", "lattice_lengths_A": [4.16, 4.16, 5.52], "face": "(10-10)", "cells_in_the_ending": 1, "outer_planes_before_relaxing": "Sb, Pt₂ at 1.2 Å, Sb at 2.4 Å", "on_the_relaxed_bare_face": "each element's outermost atom lies at a depth of 0.0 Å for Sb and 1.1 Å for Pt", "note": "The lattice lengths are the unstrained crystal's, and the bare levels the strained film's.", "bare_work_function_eV": 4.69}, "fit": "5 cells of PtSb(10-10) on 6 of TaO₂(110), with [0001] along [001], in 119.8 Å² and 224 atoms; the film is strained by +3.4% and +0.9% in the plane and −2.2% along its normal", "values": {"work_of_separation_J_per_m2": 0.66, "shortest_distance_across_A": 2.38, "contact_potential_eV": 1.16}, "standard_errors": {}, "definitions": {"work_of_separation_J_per_m2": "The energy to part the interface into two relaxed slabs, with the film still strained.", "shortest_distance_across_A": "The shortest distance between an atom of the substrate and one of the film.", "contact_potential_eV": "The film's work function less the substrate's, on the bare faces that join."}, "search": ["the learned potential PET-MAD, with D3's dispersion, relaxed 32 placings, and has a work of separation of 0.74 J/m² for this one", "TaO₂ ends, before relaxing and in one cell of its face, in O, Ta₂O₂ at 1.5 Å", "PtSb ends, before relaxing and in one cell of its face, in Sb, Pt₂ at 1.2 Å, Sb at 2.4 Å"], "other_endings": [], "bonding": "shortest distance across 2.38 Å (Sb–O, the film's atom first); contacts within 1.17 times their covalent radii and 0.7 Å of both atoms' shortest: Sb–O 1.7 per nm² at 2.38–2.39 Å, Sb–Ta 5.0 per nm² at 2.99–3.19 Å", "structure": {"cell_A": [[5.707, 0.0, 0.0], [0.0, 20.993, 0.0], [0.0, 0.0, 40.96]], "symbols": "O Ta Ta O O O O Ta Ta O O O O Ta Ta O O O O Ta Ta O O O O Ta Ta O O O O Ta Ta O O O O Ta Ta O O O O Ta Ta O O O O Ta Ta O O O O Ta Ta O O O O Ta Ta O O O O Ta Ta O O O O Ta Ta O O O O Ta Ta O O O O Ta Ta O O O O Ta Ta O O O O Ta Ta O O O O Ta Ta O O O O Ta Ta O O O O Ta Ta O O O O Ta Ta O O O O Ta Ta O O O O Ta Ta O O O O Ta Ta O O O Sb Pt Pt Sb Sb Pt Pt Sb Sb Pt Pt Sb Sb Pt Pt Sb Sb Pt Pt Sb Sb Pt Pt Sb Sb Pt Pt Sb Sb Pt Pt Sb Sb Pt Pt Sb Sb Pt Pt Sb Sb Pt Pt Sb Sb Pt Pt Sb Sb Pt Pt Sb Sb Pt Pt Sb Sb Pt Pt Sb Sb Pt Pt Sb Sb Pt Pt Sb Sb Pt Pt Sb Sb Pt Pt Sb Sb Pt Pt Sb", "substrate_atoms": 144, "positions_from_the_learned_potential_A": [[0.01, 0.0, 6.79], [0.01, 3.49, 8.37], [1.43, 20.98, 8.05], [1.43, 2.08, 7.93], [1.43, 4.9, 7.91], [0.0, 20.98, 9.54], [5.71, 3.5, 10.21], [5.71, 20.99, 11.68], [1.43, 3.5, 11.76], [1.43, 5.49, 11.62], [1.42, 1.5, 11.61], [0.0, 3.5, 13.2], [0.0, 0.0, 13.7], [0.1, 3.49, 15.21], [1.34, 20.93, 15.24], [1.44, 1.92, 15.16], [1.38, 5.05, 15.15], [5.68, 0.05, 16.81], [5.49, 3.44, 17.2], [0.14, 20.96, 18.8], [1.43, 3.53, 18.29], [1.42, 5.47, 18.3], [1.43, 1.54, 18.58], [0.13, 3.59, 19.81], [0.01, 7.0, 6.79], [0.01, 10.49, 8.37], [1.43, 6.99, 8.05], [1.43, 9.08, 7.93], [1.43, 11.9, 7.91], [0.0, 6.99, 9.54], [5.71, 10.5, 10.21], [5.71, 7.0, 11.68], [1.43, 10.5, 11.76], [1.43, 12.49, 11.62], [1.42, 8.5, 11.61], [0.0, 10.5, 13.2], [0.0, 7.0, 13.7], [0.09, 10.51, 15.21], [1.55, 7.0, 15.22], [1.38, 8.95, 15.14], [1.4, 12.08, 15.16], [5.7, 7.0, 16.64], [5.47, 10.57, 17.2], [0.07, 7.0, 18.61], [1.41, 10.47, 18.29], [1.4, 12.45, 18.59], [1.41, 8.52, 18.31], [0.11, 10.4, 19.81], [0.01, 14.0, 6.79], [0.01, 17.49, 8.37], [1.43, 13.98, 8.05], [1.43, 16.07, 7.93], [1.43, 18.89, 7.91], [0.0, 13.99, 9.54], [5.71, 17.5, 10.21], [5.71, 13.99, 11.68], [1.43, 17.49, 11.76], [1.43, 19.49, 11.62], [1.42, 15.5, 11.61], [0.0, 17.49, 13.2], [0.0, 14.0, 13.7], [5.59, 17.5, 15.19], [1.52, 14.06, 15.24], [1.42, 16.08, 15.24], [1.43, 18.91, 15.24], [5.69, 13.94, 16.7], [5.52, 17.5, 17.2], [0.08, 14.02, 18.69], [1.42, 17.5, 18.37], [1.44, 19.45, 18.26], [1.39, 15.54, 18.26], [0.12, 17.5, 19.83], [2.86, 0.0, 6.79], [2.86, 3.49, 8.37], [4.29, 20.98, 8.05], [4.29, 2.08, 7.93], [4.29, 4.9, 7.91], [2.86, 20.98, 9.54], [2.85, 3.5, 10.21], [2.85, 20.99, 11.68], [4.28, 3.5, 11.76], [4.28, 5.49, 11.62], [4.28, 1.5, 11.61], [2.85, 3.5, 13.2], [2.85, 0.0, 13.7], [2.75, 3.5, 15.21], [4.36, 0.07, 15.24], [4.27, 2.07, 15.13], [4.27, 4.95, 15.17], [2.87, 0.05, 16.7], [3.07, 3.44, 17.2], [2.76, 20.97, 18.7], [4.28, 3.42, 18.82], [4.28, 5.62, 18.86], [4.29, 1.4, 18.95], [2.73, 3.59, 19.81], [2.86, 7.0, 6.79], [2.86, 10.49, 8.37], [4.29, 6.99, 8.05], [4.29, 9.08, 7.93], [4.29, 11.9, 7.91], [2.86, 6.99, 9.54], [2.85, 10.5, 10.21], [2.85, 7.0, 11.68], [4.28, 10.5, 11.76], [4.28, 12.49, 11.62], [4.28, 8.5, 11.61], [2.85, 10.5, 13.2], [2.85, 7.0, 13.7], [2.74, 10.5, 15.21], [4.24, 7.0, 15.2], [4.26, 9.05, 15.17], [4.26, 11.92, 15.13], [2.89, 6.99, 16.75], [3.05, 10.57, 17.2], [2.76, 7.0, 18.72], [4.26, 10.58, 18.82], [4.25, 12.6, 18.96], [4.27, 8.38, 18.86], [2.7, 10.4, 19.81], [2.86, 14.0, 6.79], [2.86, 17.49, 8.37], [4.29, 13.98, 8.05], [4.29, 16.07, 7.93], [4.29, 18.89, 7.91], [2.86, 13.99, 9.54], [2.85, 17.5, 10.21], [2.85, 13.99, 11.68], [4.28, 17.49, 11.76], [4.28, 19.49, 11.62], [4.28, 15.5, 11.61], [2.85, 17.49, 13.2], [2.85, 14.0, 13.7], [2.96, 17.49, 15.18], [4.2, 13.93, 15.24], [4.3, 15.92, 15.18], [4.25, 19.07, 15.18], [2.87, 13.95, 16.81], [3.03, 17.49, 17.2], [2.7, 14.03, 18.81], [4.28, 17.49, 18.82], [4.29, 19.57, 18.9], [4.26, 15.42, 18.89], [2.73, 17.49, 19.83], [4.27, 9.1, 34.17], [2.86, 11.19, 32.99], [5.67, 11.2, 32.98], [1.41, 13.29, 32.02], [4.26, 11.2, 30.7], [2.83, 13.3, 29.59], [5.7, 13.3, 29.59], [1.41, 11.2, 28.45], [4.27, 9.1, 27.24], [2.83, 11.21, 26.12], [5.68, 11.2, 26.13], [1.39, 13.3, 24.95], [4.23, 11.14, 23.74], [2.8, 9.06, 22.75], [5.68, 9.07, 22.76], [1.39, 11.2, 21.83], [4.27, 13.3, 34.17], [2.86, 15.39, 32.99], [5.67, 15.39, 32.98], [1.41, 17.49, 32.02], [4.26, 15.4, 30.7], [2.83, 17.5, 29.59], [5.7, 17.5, 29.59], [1.41, 15.4, 28.45], [4.27, 13.3, 27.24], [2.83, 15.4, 26.07], [5.67, 15.4, 26.05], [1.41, 17.5, 24.95], [4.2, 15.47, 23.66], [2.85, 13.27, 22.61], [5.6, 13.24, 22.64], [1.34, 15.07, 21.34], [4.27, 17.49, 34.17], [2.86, 19.59, 32.99], [5.67, 19.59, 32.98], [1.41, 0.7, 32.02], [4.26, 19.59, 30.7], [2.83, 0.7, 29.59], [5.7, 0.7, 29.59], [1.41, 19.6, 28.45], [4.27, 17.5, 27.24], [2.86, 19.59, 26.05], [5.7, 19.59, 26.07], [1.43, 0.7, 24.95], [4.33, 19.51, 23.66], [2.79, 17.56, 22.67], [0.03, 17.41, 22.68], [1.51, 19.92, 21.34], [4.27, 0.7, 34.17], [2.86, 2.79, 32.99], [5.67, 2.8, 32.98], [1.41, 4.9, 32.02], [4.26, 2.8, 30.7], [2.83, 4.9, 29.59], [5.7, 4.9, 29.59], [1.41, 2.8, 28.45], [4.27, 0.7, 27.24], [2.85, 2.8, 26.12], [5.7, 2.79, 26.12], [1.42, 4.9, 25.05], [4.29, 2.85, 23.74], [2.93, 0.76, 22.63], [5.68, 0.72, 22.6], [1.42, 2.8, 21.83], [4.27, 4.9, 34.17], [2.86, 6.99, 32.99], [5.67, 7.0, 32.98], [1.41, 9.1, 32.02], [4.26, 7.0, 30.7], [2.83, 9.1, 29.59], [5.7, 9.1, 29.59], [1.41, 7.0, 28.45], [4.27, 4.9, 27.24], [2.84, 7.01, 26.1], [5.68, 6.99, 26.1], [1.4, 9.1, 25.05], [4.25, 7.0, 23.74], [2.83, 4.93, 22.76], [5.7, 4.93, 22.76], [1.39, 7.0, 21.42]], "relaxed_positions_A": [[0.01, 0.0, 6.79], [0.01, 3.49, 8.37], [1.43, 20.98, 8.05], [1.43, 2.08, 7.93], [1.43, 4.9, 7.91], [0.0, 20.98, 9.54], [5.71, 3.5, 10.21], [5.71, 20.99, 11.68], [1.43, 3.5, 11.76], [1.43, 5.49, 11.62], [1.42, 1.5, 11.61], [0.0, 3.5, 13.2], [0.0, 0.0, 13.7], [0.11, 3.47, 15.27], [1.33, 20.93, 15.22], [1.51, 1.88, 15.18], [1.32, 5.08, 15.12], [5.7, -0.0, 16.81], [5.45, 3.36, 17.24], [0.14, 20.97, 18.79], [1.43, 3.5, 18.19], [1.41, 5.44, 18.41], [1.46, 1.52, 18.52], [0.17, 3.5, 19.84], [0.01, 7.0, 6.79], [0.01, 10.49, 8.37], [1.43, 6.99, 8.05], [1.43, 9.08, 7.93], [1.43, 11.9, 7.91], [0.0, 6.99, 9.54], [5.71, 10.5, 10.21], [5.71, 7.0, 11.68], [1.43, 10.5, 11.76], [1.43, 12.49, 11.62], [1.42, 8.5, 11.61], [0.0, 10.5, 13.2], [0.0, 7.0, 13.7], [0.1, 10.5, 15.27], [1.54, 6.99, 15.21], [1.36, 8.92, 15.1], [1.38, 12.11, 15.17], [5.72, 7.01, 16.68], [5.42, 10.55, 17.24], [0.06, 7.0, 18.61], [1.4, 10.5, 18.2], [1.39, 12.48, 18.52], [1.42, 8.56, 18.41], [0.15, 10.52, 19.84], [0.01, 14.0, 6.79], [0.01, 17.49, 8.37], [1.43, 13.98, 8.05], [1.43, 16.07, 7.93], [1.43, 18.89, 7.91], [0.0, 13.99, 9.54], [5.71, 17.5, 10.21], [5.71, 13.99, 11.68], [1.43, 17.49, 11.76], [1.43, 19.49, 11.62], [1.42, 15.5, 11.61], [0.0, 17.49, 13.2], [0.0, 14.0, 13.7], [5.59, 17.51, 15.19], [1.51, 14.07, 15.22], [1.39, 16.08, 15.23], [1.46, 18.92, 15.23], [5.69, 13.99, 16.68], [5.58, 17.52, 17.21], [0.04, 14.01, 18.62], [1.42, 17.49, 18.52], [1.46, 19.43, 18.3], [1.39, 15.56, 18.3], [0.08, 17.5, 19.89], [2.86, 0.0, 6.79], [2.86, 3.49, 8.37], [4.29, 20.98, 8.05], [4.29, 2.08, 7.93], [4.29, 4.9, 7.91], [2.86, 20.98, 9.54], [2.85, 3.5, 10.21], [2.85, 20.99, 11.68], [4.28, 3.5, 11.76], [4.28, 5.49, 11.62], [4.28, 1.5, 11.61], [2.85, 3.5, 13.2], [2.85, 0.0, 13.7], [2.72, 3.52, 15.27], [4.37, 0.11, 15.22], [4.22, 2.05, 15.16], [4.31, 4.98, 15.21], [2.86, -0.0, 16.69], [3.12, 3.5, 17.24], [2.81, 20.97, 18.61], [4.28, 3.49, 18.9], [4.27, 5.56, 18.85], [4.3, 1.39, 18.92], [2.68, 3.47, 19.84], [2.86, 7.0, 6.79], [2.86, 10.49, 8.37], [4.29, 6.99, 8.05], [4.29, 9.08, 7.93], [4.29, 11.9, 7.91], [2.86, 6.99, 9.54], [2.85, 10.5, 10.21], [2.85, 7.0, 11.68], [4.28, 10.5, 11.76], [4.28, 12.49, 11.62], [4.28, 8.5, 11.61], [2.85, 10.5, 13.2], [2.85, 7.0, 13.7], [2.72, 10.49, 15.27], [4.22, 6.99, 15.21], [4.27, 9.01, 15.21], [4.27, 11.95, 15.15], [2.87, 6.99, 16.78], [3.09, 10.58, 17.23], [2.72, 7.0, 18.75], [4.25, 10.51, 18.9], [4.24, 12.6, 18.91], [4.26, 8.43, 18.85], [2.66, 10.5, 19.84], [2.86, 14.0, 6.79], [2.86, 17.49, 8.37], [4.29, 13.98, 8.05], [4.29, 16.07, 7.93], [4.29, 18.89, 7.91], [2.86, 13.99, 9.54], [2.85, 17.5, 10.21], [2.85, 13.99, 11.68], [4.28, 17.49, 11.76], [4.28, 19.49, 11.62], [4.28, 15.5, 11.61], [2.85, 17.49, 13.2], [2.85, 14.0, 13.7], [2.96, 17.48, 15.19], [4.19, 13.9, 15.22], [4.33, 15.92, 15.19], [4.22, 19.07, 15.19], [2.86, 14.0, 16.8], [2.97, 17.48, 17.21], [2.71, 14.02, 18.79], [4.28, 17.49, 18.77], [4.3, 19.55, 18.88], [4.25, 15.44, 18.88], [2.77, 17.49, 19.9], [4.27, 9.1, 34.18], [2.86, 11.19, 33.0], [5.68, 11.19, 33.0], [1.42, 13.29, 32.03], [4.27, 11.2, 30.71], [2.84, 13.3, 29.6], [5.7, 13.3, 29.6], [1.42, 11.2, 28.46], [4.27, 9.1, 27.25], [2.83, 11.2, 26.13], [5.67, 11.19, 26.14], [1.39, 13.3, 24.99], [4.2, 11.13, 23.75], [2.8, 9.04, 22.75], [5.68, 9.07, 22.77], [1.39, 11.16, 21.78], [4.27, 13.29, 34.18], [2.86, 15.39, 33.0], [5.68, 15.39, 33.0], [1.42, 17.49, 32.03], [4.27, 15.39, 30.71], [2.84, 17.49, 29.6], [5.7, 17.5, 29.6], [1.42, 15.4, 28.46], [4.27, 13.3, 27.25], [2.82, 15.42, 26.1], [5.66, 15.41, 26.06], [1.42, 17.5, 24.96], [4.15, 15.46, 23.65], [2.82, 13.29, 22.63], [5.58, 13.2, 22.75], [1.25, 15.02, 21.37], [4.27, 17.49, 34.18], [2.86, 19.59, 33.0], [5.68, 19.59, 33.0], [1.42, 0.7, 32.03], [4.27, 19.59, 30.71], [2.84, 0.7, 29.6], [5.7, 0.7, 29.6], [1.42, 19.6, 28.46], [4.27, 17.5, 27.25], [2.88, 19.58, 26.07], [5.72, 19.58, 26.1], [1.45, 0.7, 24.99], [4.4, 19.53, 23.65], [2.78, 17.66, 22.7], [0.06, 17.34, 22.7], [1.57, 19.97, 21.37], [4.27, 0.7, 34.18], [2.86, 2.79, 33.0], [5.68, 2.8, 33.0], [1.42, 4.9, 32.03], [4.27, 2.8, 30.71], [2.84, 4.9, 29.6], [5.7, 4.9, 29.6], [1.42, 2.8, 28.46], [4.27, 0.7, 27.25], [2.87, 2.81, 26.14], [5.71, 2.8, 26.14], [1.45, 4.91, 25.06], [4.34, 2.87, 23.75], [2.96, 0.79, 22.74], [5.72, 0.72, 22.64], [1.45, 2.84, 21.78], [4.27, 4.9, 34.18], [2.86, 6.99, 33.0], [5.68, 7.0, 33.0], [1.42, 9.09, 32.03], [4.27, 7.0, 30.71], [2.84, 9.1, 29.6], [5.7, 9.1, 29.6], [1.42, 7.0, 28.46], [4.27, 4.9, 27.25], [2.85, 7.02, 26.13], [5.69, 6.98, 26.13], [1.39, 9.09, 25.06], [4.26, 7.0, 23.75], [2.86, 4.93, 22.76], [5.74, 4.96, 22.75], [1.42, 7.0, 21.44]], "largest_force_eV_per_A": 0.076}, "run_times": ["structure search with the learned potential PET-MAD and D3 (224 atoms): 533 s on 16 vCPUs (AMD EPYC).", "r²SCAN+rVV10 relaxation of a slab in our DFT code, 3 runs (80 to 224 atoms): 152 to 2,602 s each on 16 vCPUs (AMD EPYC).", "r²SCAN+rVV10 single point of a slab in our DFT code (224 atoms): 321 s on 60 vCPUs (Intel Xeon).", "r²SCAN+rVV10 single point of a slab in our DFT code, 2 runs (80 to 144 atoms): 133 to 221 s each on 16 vCPUs (AMD EPYC, Intel Xeon)."]}